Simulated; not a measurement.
{"formula": "Cu6NbO8", "space_group": "F222", "property": "Bader charges", "method": {"name": "r²SCAN+U (U = 3 eV on Cu), with Bader's analysis of the density", "program": "our DFT code", "known_error": "In our tests on over 100 crystals, our DFT code's and VASP's mean charges of an element differed by 0.01 e in the median, and by about 0.3 e at most, in perchlorates, where our DFT code's match a calculation with all the electrons."}, "notes": ["Sites are numbered by element in the order of the structure's list, and are given only where an element's atoms differ by 0.05 e or more.", "A Bader charge is not an oxidation state: in a salt it's usually smaller, and in an alloy it also counts how the atoms share the space.", "Our own script averages the atoms' charges, and gives any maximum of the density on a bond between two like atoms of a non-metal or metalloid to those atoms.", "Electrons between the atoms, as in an electride, count as an atom's unless the density has a maximum there.", "The remaining notes are on the crystal's structure and ground state.", "r²SCAN+U can choose the wrong magnetic order, or give one to a crystal that really has none."], "caution": "The crystal's structure or ground state is in some doubt; see the notes after the results.", "structure": {"cell": {"a": 8.988, "b": 9.192, "c": 9.232}, "sites": [["Cu", "8e", 0.2802, 0, 0], ["Cu", "8f", 0, 0.2471, 0], ["Cu", "8g", 0, 0, 0.2253], ["Nb", "4c", 0.25, 0.25, 0.25], ["O", "16k", 0.0952, 0.1195, 0.366], ["O", "16k", 0.1312, 0.1137, 0.1011]], "relaxed_in": "r²SCAN+U (U = 3 eV on Cu)", "starting_structure": "a calculated one from the Alexandria database"}, "values": {"mean_charges_e": {"Cu": 1.05, "Nb": 2.88, "O": -1.14}, "charges_of_unlike_sites_e": {"Cu1": 1.0, "Cu2": 1.03, "Cu3": 1.11}, "mean_basin_volumes_Å3": {"Cu": 14.0, "Nb": 9.0, "O": 11.6}}, "ground_state": {"method": "r²SCAN+U", "program": "our DFT code", "energy_above_hull_meV_per_atom": 138, "magnetic_order": "ferrimagnetic", "kind_of_order_is_decided_in_this_method": false}, "notes_on_the_results": {"notes": ["The basins leave out 2% of the cell, where the density is under 0.001 electrons per bohr³.", "The remaining notes are on the crystal's structure and ground state.", "The crystal's relaxation began in space group Fm-3m with 15 atoms in the primitive cell, and didn't keep that symmetry.", "The magnetic order is undecided, since the lowest states are too close to rank with confidence.", "The crystal comes out as a metal with its U, which suits insulators: a U favours moments, and an order of charges or orbitals that would open a gap can be missed."]}, "run_times": {"this_property": ["Our DFT code, r²SCAN+U single point with Bader charges (15 atoms, 8×8×8 k-mesh, spin-polarised): 80 s on 16 vCPUs (AMD EPYC)."]}}